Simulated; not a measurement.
{"formula": "MnFeSe4", "space_group": "C2/m", "property": "relaxed structure and formation energy", "method": {"name": "r²SCAN+rVV10", "program": "dft", "known_error": "On layered crystals in our tests, it missed measured formation enthalpies by 0.08 eV per atom and volumes by 1.9% on average. Its competing phases and elements may have used any of our builds. Put on one zero, their energies agreed within 0.13 meV per atom in nine of ten, but about one magnetic run in fifty ended in another state."}, "notes": ["A learned potential took the relaxation's first steps, and DFT finished it. No distortion of lower symmetry was looked for, except any that an order of spins or orbitals brings, so the crystal may be unstable against one.", "The hull is built from a list of measured and predicted phases of these elements, in the same method. Most of those were relaxed by a learned potential and then loosely by DFT, which in a few left the potential's cell as it was.", "In our tests the cohesive energies of 22 transition metals missed by 0.4 eV per atom on average, and a compound carries its elements' errors in proportion.", "The states at the Fermi level are averaged over about 0.1 eV.", "A label such as Se1 counts that element's sites, in the structure's order.", "Our list of phases has no other structure of this formula, so none was compared.", "Without a U, r²SCAN+rVV10 can turn an insulating sulfide or selenide with moments into a metal, as r²SCAN did GaV₄S₈ in our tests, though most such metals had no gap in HSE06 either.", "r²SCAN+rVV10 can give a metal moments that are too large, or that the real one lacks, and can choose the wrong order."], "caution": "Some of these results are doubtful; see the notes after them.", "values": {"formation_energy_eV_per_atom": -0.456, "energy_above_hull_meV_per_atom": 58, "cohesive_energy_eV_per_atom": 3.65, "band_gap_eV": 0.0, "states_at_fermi_level_per_eV_per_atom": 0.3, "unenhanced_sommerfeld_coefficient_mJ_per_K2_per_mol_of_atoms": 0.71, "density_g_per_cm3": 5.86, "volume_Å3_per_atom": 20.16, "magnetic_order": "ferrimagnetic", "kind_of_order_is_decided_in_this_method": false, "net_moment_μB_per_formula_unit": 3.07, "dimensions_of_bonding": 2, "is_polar": false, "nearest_neighbours_Å": {"Fe–Se": 2.43, "Mn–Se": 2.47}, "neighbours": {"Mn": "6 Se (2 at 2.47 and 4 at 2.48 Å) [MnSe₆ octahedron]", "Fe": "6 Se (2 at 2.43 and 4 at 2.44 Å) [FeSe₆ octahedron, angles 86 to 94°]", "Se1": "2 Fe at 2.44 Å and 1 Mn at 2.47 Å", "Se2": "1 Fe at 2.43 Å and 2 Mn at 2.48 Å"}, "shortest_distances_of_other_pairs_Å": {"Mn–Fe": 3.52, "Mn–Mn": 3.56, "Fe–Fe": 3.56}, "lowest_mixture_of_other_formulas": [{"formula": "FeSe2", "space_group": "Pnnm", "share_of_atoms": 0.5, "formation_energy_eV_per_atom": -0.341, "structure_is_from": "the Materials Project"}, {"formula": "MnSe2", "space_group": "P-3m1", "share_of_atoms": 0.5, "formation_energy_eV_per_atom": -0.685, "structure_is_by_analogy": true}], "energy_above_that_mixture_meV_per_atom": 58}, "structure": {"cell": {"a": 12.692, "b": 3.556, "c": 6.086, "beta": 118.28}, "sites": [["Mn", "2a", 0, 0, 0], ["Fe", "2d", 0, 0.5, 0.5], ["Se", "4i", 0.1213, 0, 0.46], ["Se", "4i", 0.3767, 0, 0.0486]], "relaxed_in": "r²SCAN+rVV10", "before_relaxation": {"source": "a calculated one from the Alexandria database", "space_group": "C2/m", "cell": {"a": 14.518, "b": 3.385, "c": 5.871, "beta": 112.78}, "sites": [["Mn", "2a", 0, 0, 0], ["Fe", "2d", 0, 0.5, 0.5], ["Se", "4i", 0.1079, 0, 0.4408], ["Se", "4i", 0.3905, 0, 0.0652]]}}, "notes_on_the_results": {"notes": ["Through its 6 Se, Mn shares edges with 2 Mn and 4 Fe. Through its 6 Se, Fe shares edges with 4 Mn and 2 Fe.", "The strongest bonds, judged by their lengths, form layers, and the shortest contact between those is Se–Se at 3.47 Å.", "The formation energy is relative to antiferromagnetic δ-Mn (lower in r²SCAN+rVV10 than its usual form), ferromagnetic bcc Fe and trigonal Se.", "The MnSe₂ in the mixture lies 50 meV per atom below a measured form, which is in space group Pa-3 (COD 1010097).", "The magnetic order is undecided, since the lowest states are too close to rank with confidence.", "In its magnetic order, a distortion shifts atoms by up to 0.02 Å, which is averaged out in the structure that is given. Before that averaging, half of Fe has 6 Se (4 at 2.45 and 2 at 2.46 Å) and half has 6 Se at 2.42 Å."]}, "run_times": {"relaxation_and_ground_state": ["The learned potential PET-OMat, first guess at the structure, which DFT may not use (6 atoms): 7 s on 4 vCPUs (Intel Xeon).", "r²SCAN+rVV10 single point (6 atoms, 64 k-points, spin-polarised): 50 s on 4 vCPUs (Intel Xeon).", "r²SCAN+rVV10 single point (12 atoms, 192 k-points, spin-polarised, light settings): 98 s on 16 vCPUs (Intel Xeon).", "r²SCAN+rVV10 relaxation, 9 runs (spin-polarised): from 22 s (6 atoms, 768 k-points, 6 steps) to 4.4 min (24 atoms, 90 k-points, 7 steps) on 16 vCPUs, summing to 15 min.", "r²SCAN+rVV10 single point, 30 runs (spin-polarised): from 7 s (6 atoms, 384 k-points, light settings) to 1.9 min (12 atoms, 392 k-points) on 16 vCPUs, summing to 17 min.", "r²SCAN+rVV10 relaxation (12 atoms, 160 k-points, spin-polarised, 11 steps): 3.5 min on 16 vCPUs (AMD EPYC).", "r²SCAN+rVV10 single point with band energies (12 atoms, 392 k-points, bands at 484 k-points, spin-polarised): 3.1 min on 16 vCPUs (Intel Xeon).", "Together these used 11 vCPU-hours."]}}